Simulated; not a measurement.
{"formula": "C6H20Cl4N4", "space_group": "C2/m", "property": "band gap", "method": {"name": "HSE06, without phonons or spin–orbit coupling, but for the values that name the coupling", "program": "dft", "known_error": "In our tests on crystals of molecules or rare-gas atoms, HSE06's gap was 2 to 4.6 eV narrower than our G₀W₀'s and 3.8 narrower than one measured band gap, though 0.3 above one edge of absorption."}, "notes": ["HSE06's band edges were sought on its k-mesh, at points where the ground state's bands lie at or near their edges, and where its own levels pointed to a narrower gap. So a place that symmetry doesn't fix is usually taken from those bands, and is only rough.", "Coordinates of k are in the reciprocal axes of the conventional cell."], "structure": {"cell": {"a": 11.597, "b": 8.047, "c": 6.709, "beta": 101.55}, "sites": [["C", "4g", 0, 0.0835, 0], ["C", "8j", 0.1071, 0.1855, 0.085], ["H", "8j", 0.0255, 0.3276, 0.289], ["H", "8j", 0.1099, 0.1685, 0.4008], ["H", "8j", 0.1145, 0.2904, 0.9846], ["H", "8j", 0.1722, 0.3392, 0.3308], ["H", "8j", 0.189, 0.1161, 0.1057], ["N", "8j", 0.1016, 0.2588, 0.2886], ["Cl", "4i", 0.1726, 0, 0.6513], ["Cl", "4i", 0.385, 0, 0.2887]], "relaxed_in": "r²SCAN+rVV10", "starting_structure": "a measured one from the Crystallography Open Database"}, "values": {"band_gap_eV": 5.19, "gap_type": "indirect", "valence_top_at": "zone-boundary point k = (1, 0, 0)", "conduction_bottom_at": "zone-boundary point k = (0, 0, 0.5)", "least_direct_gap_eV": 5.35, "least_direct_gap_at": "near k = (0.23, 0, −0.33)", "band_gap_with_spin_orbit_eV": 5.19}, "ground_state": {"method": "r²SCAN+rVV10", "program": "dft", "energy_above_hull_meV_per_atom": 119, "band_gap_eV": 4.18, "magnetic_order": "none"}, "notes_on_the_results": {"notes": ["Spin–orbit coupling doesn't change the gap in r²SCAN on this structure, and so is taken not to change HSE06's."]}, "run_times": {"this_property": ["HSE06 single point with band energies (34 atoms, 18 k-points, bands at 8 k-points): 14 s on 16 vCPUs (AMD EPYC).", "r²SCAN single point (34 atoms, 30 k-points): 11 s on 4 vCPUs (Intel Xeon).", "r²SCAN single point (34 atoms, 144 k-points): 8 s on 16 vCPUs (AMD EPYC).", "r²SCAN single point with band energies, 3 runs (34 atoms, 30 k-points): from 7 s (bands at 23 k-points) to 11 s (bands at 76 k-points) on 16 vCPUs (AMD EPYC), summing to 26 s.", "r²SCAN+SOC single point with band energies (34 atoms, 30 k-points, with a search for the band edges over many further k-points): 13 s on 16 vCPUs (AMD EPYC).", "Together these used 17 vCPU-minutes.", "Of these, the runs added for a study of the band edges with spin–orbit coupling (methods run: r²SCAN, r²SCAN+SOC) used 13 vCPU-minutes.", "A calculation may also rest on runs that weren't added for it."]}}